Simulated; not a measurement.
{"formula": "Co5Ir2", "space_group": "C2/m", "property": "Bader charges", "method": {"name": "r²SCAN, with Bader's analysis of the density", "program": "our DFT code", "known_error": "In our tests on over 100 crystals, our DFT code's and VASP's mean charges of an element differed by 0.01 e in the median, and by about 0.3 e at most, in perchlorates, where our DFT code's match a calculation with all the electrons."}, "notes": ["A Bader charge is not an oxidation state: in a salt it's usually smaller, and in an alloy it also counts how the atoms share the space.", "Our own script averages the atoms' charges, and gives any maximum of the density on a bond between two like atoms of a non-metal or metalloid to those atoms.", "Electrons between the atoms, as in an electride, count as an atom's unless the density has a maximum there.", "The values leave out spin–orbit coupling.", "The remaining notes are on the crystal's structure and ground state.", "r²SCAN puts the magnetic metals Cr, Fe and Co too low in energy beside many of their compounds, so one that has been made can seem unstable, most of all where that element is among its competing phases.", "The magnetic orders were compared without spin–orbit coupling, which is strong on Ir, and can change which is lowest.", "r²SCAN can give a metal moments that are too large, or that the real one lacks, and can choose the wrong order."], "structure": {"cell": {"a": 8.148, "b": 3.639, "c": 5.798, "beta": 98.09}, "sites": [["Co", "2a", 0, 0, 0], ["Co", "4i", 0.1444, 0, 0.4261], ["Co", "4i", 0.2852, 0, 0.8583], ["Ir", "4i", 0.4267, 0, 0.2807]], "relaxed_in": "r²SCAN", "starting_structure": "a calculated one from the Alexandria database"}, "values": {"mean_charges_e": {"Co": 0.31, "Ir": -0.76}, "mean_basin_volumes_Å3": {"Co": 10.3, "Ir": 16.9}}, "ground_state": {"method": "r²SCAN", "program": "our DFT code", "energy_above_hull_meV_per_atom": 36, "magnetic_order": "ferromagnetic"}, "run_times": {"this_property": ["Our DFT code, r²SCAN single point with Bader charges (7 atoms, 1,080 k-points, spin-polarised): 64 s on 16 vCPUs (AMD EPYC)."]}}